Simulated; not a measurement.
{"formula": "La3Zn3SbSi2O14", "space_group": "P321", "property": "large polarons", "method": {"name": "r²SCAN, by Fröhlich's model and Feynman's solution of it, from the band masses, the Born charges and the vibrations at Γ", "program": "dft", "known_error": "In our tests on six simple semiconductors and halides, the electrons' coupling lay within 20% of the value that follows from measurements in five (listed by Devreese, arXiv:cond-mat/0004497) and was half of it in CuCl (whose measured phonon we took from memory), and holes, edges of d or f bands and compounds of Pb, Bi or Po weren't tested."}, "notes": ["The values leave out spin–orbit coupling.", "The remaining notes are on the crystal's structure and ground state.", "The gap in r²SCAN is typically 20 to 30% too narrow, by our tests."], "caution": "Some of these results are doubtful; see the notes after them.", "structure": {"cell": {"a": 8.27, "c": 5.162}, "sites": [["La", "3e", 0.4244, 0, 0], ["Zn", "3f", 0.7575, 0, 0.5], ["Sb", "1a", 0, 0, 0], ["Si", "2d", "1/3", "2/3", 0.5578], ["O", "2d", "1/3", "2/3", 0.243], ["O", "6g", 0.0876, 0.2271, 0.2176], ["O", "6g", 0.1618, 0.682, 0.691]], "relaxed_in": "r²SCAN", "starting_structure": "a calculated one from the Open Quantum Materials Database"}, "values": {"electron_frohlich_coupling": null, "electron_polaron_binding_meV": null, "electron_polaron_mass_m_e": null, "hole_frohlich_coupling": null, "hole_polaron_binding_meV": null, "hole_polaron_mass_m_e": null, "mean_longitudinal_polar_phonon_meV": null}, "ground_state": {"method": "r²SCAN", "program": "dft", "energy_above_hull_meV_per_atom": 2, "magnetic_order": "none"}, "notes_on_the_results": {"notes": ["A vibration at Γ is imaginary, at 47i cm⁻¹, so the crystal would distort. That vibration's kinetic energy is 76% O and 21% La. The model can't be solved with that vibration. ε∞, which doesn't depend on the vibrations, is 3.58."]}, "run_times": {"this_property": ["r²SCAN DFPT Γ-point phonons, permittivity and Born charges with their ground state (23 atoms, 36 k-points, further k-points of its own for the field's response): 66 s on 16 vCPUs (AMD EPYC).", "r²SCAN single point with band energies, 2 runs (23 atoms, 36 k-points): 19 s (bands at 56 k-points) and 22 s (bands at 71 k-points) on 16 vCPUs (AMD EPYC).", "r²SCAN single point with band energies, 4 runs (23 atoms, 36 k-points): from 22 s (bands at 1 k-point) to 24 s (bands at 9 k-points) on 4 vCPUs (AMD EPYC), summing to 91 s.", "Together these used 35 vCPU-minutes."]}}